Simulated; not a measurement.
{"formula": "C20H26N10O14", "space_group": "P-1", "property": "band gap", "method": {"name": "HSE06, without phonons or spin–orbit coupling, but for the values that name the coupling", "program": "dft", "known_error": ""}, "notes": ["Coordinates of k are in the reciprocal axes of the conventional cell."], "structure": {"cell": {"a": 7.324, "b": 8.061, "c": 11.138, "alpha": 99.53, "beta": 96.99, "gamma": 108.53}, "sites": [["C", "2i", 0.0385, 0.3356, 0.4632], ["C", "2i", 0.148, 0.4694, 0.8618], ["C", "2i", 0.149, 0.3058, 0.9009], ["C", "2i", 0.1989, 0.5165, 0.4866], ["C", "2i", 0.2272, 0.2996, 0.0177], ["C", "2i", 0.2537, 0.6292, 0.9583], ["C", "2i", 0.3226, 0.4604, 0.1043], ["C", "2i", 0.3353, 0.6241, 0.0749], ["C", "2i", 0.3377, 0.0604, 0.4851], ["C", "2i", 0.397, 0.9666, 0.3751], ["H", "2i", 0.0342, 0.2831, 0.5475], ["H", "2i", 0.0614, 0.2413, 0.3893], ["H", "2i", 0.1583, 0.6156, 0.6622], ["H", "2i", 0.2111, 0.5654, 0.4015], ["H", "2i", 0.1798, 0.0307, 0.4676], ["H", "2i", 0.2636, 0.7834, 0.5875], ["H", "2i", 0.2207, 0.1725, 0.0402], ["H", "2i", 0.3384, 0.5073, 0.5256], ["H", "2i", 0.3138, 0.8218, 0.3547], ["H", "2i", 0.349, 0.0622, 0.6685], ["H", "2i", 0.3643, 0.018, 0.2934], ["H", "2i", 0.4111, 0.7481, 0.1422], ["H", "2i", 0.4099, 0.206, 0.4986], ["O", "2i", 0.0108, 0.9998, 0.1525], ["O", "2i", 0.057, 0.4696, 0.76], ["O", "2i", 0.0874, 0.1364, 0.7029], ["O", "2i", 0.2777, 0.8279, 0.8286], ["O", "2i", 0.3061, 0.9281, 0.0253], ["O", "2i", 0.404, 0.3134, 0.251], ["O", "2i", 0.51, 0.6041, 0.2963], ["N", "2i", 0.0675, 0.136, 0.8113], ["N", "2i", 0.1563, 0.6503, 0.5767], ["N", "2i", 0.2792, 0.8064, 0.9353], ["N", "2i", 0.3914, 0.998, 0.5965], ["N", "2i", 0.4172, 0.4585, 0.2244]], "relaxed_in": "r²SCAN+rVV10", "starting_structure": "a measured one from the Crystallography Open Database"}, "values": {"band_gap_eV": 2.94, "gap_type": "direct", "valence_top_at": "zone-boundary point k = (0.5, 0, 0)", "conduction_bottom_at": "zone-boundary point k = (0.5, 0, 0)", "least_direct_gap_eV": 2.94, "band_gap_with_spin_orbit_eV": 2.94}, "ground_state": {"method": "r²SCAN+rVV10", "program": "dft", "energy_above_hull_meV_per_atom": 465, "band_gap_eV": 2.18, "magnetic_order": "none"}, "notes_on_the_results": {"notes": ["The conduction bands are as low at the zone-boundary point k = (0, 0, 0.5), to within 0.01 eV.", "Spin–orbit coupling doesn't change the gap in r²SCAN on this structure, and so is taken not to change HSE06's.", "The remaining notes are on the crystal's structure and ground state.", "Its volume ends 7% smaller than in the measured structure from which it began. The calculation leaves out thermal and zero-point expansion."]}, "run_times": {"this_property": ["HSE06 single point with band energies (70 atoms, 18 k-points, bands at 6 k-points): 69 s on 32 vCPUs (Intel Xeon).", "r²SCAN single point, 2 runs (70 atoms): 18 s (18 k-points) and 44 s (75 k-points) on 16 vCPUs (Intel Xeon).", "r²SCAN single point with band energies, 2 runs (70 atoms, 18 k-points): 33 s (bands at 40 k-points) and 47 s (bands at 89 k-points) on 16 vCPUs (Intel Xeon).", "r²SCAN+SOC single point with band energies (70 atoms, 18 k-points, with a search for the band edges over many further k-points): 45 s on 16 vCPUs (Intel Xeon).", "Together these used 87 vCPU-minutes.", "Of these, the runs added for a study of the band edges with spin–orbit coupling (methods run: r²SCAN, r²SCAN+SOC) used 50 vCPU-minutes.", "A calculation may also rest on runs that weren't added for it."]}}